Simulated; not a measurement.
{"formula": "MnNi14Al", "space_group": "P4/mmm", "property": "relaxed structure and formation energy", "method": {"name": "r²SCAN", "program": "dft", "known_error": "On magnetic metals in our tests, it missed measured formation enthalpies by 0.08 eV per atom and volumes by 2% on average. Its competing phases and elements may have used any of our builds. Put on one zero, their energies agreed within 0.13 meV per atom in nine of ten, but about one magnetic run in fifty ended in another state."}, "notes": ["A learned potential took the relaxation's first steps, and DFT finished it. No distortion of lower symmetry was looked for, except any that an order of spins or orbitals brings, so the crystal may be unstable against one.", "The hull is built from a list of measured and predicted phases of these elements, in the same method. Most of those were relaxed by a learned potential and then loosely by DFT, which in a few left the potential's cell as it was.", "In our tests the cohesive energies of 22 transition metals missed by 0.4 eV per atom on average, and a compound carries its elements' errors in proportion.", "The states at the Fermi level are averaged over about 0.1 eV.", "A label such as Ni1 counts that element's sites, in the structure's order.", "The formation energy is relative to antiferromagnetic δ-Mn (lower in r²SCAN than its usual form), ferromagnetic fcc Ni and fcc Al.", "Our list of phases has no other structure of this formula, so none was compared.", "r²SCAN can give a metal moments that are too large, or that the real one lacks, and can choose the wrong order."], "values": {"formation_energy_eV_per_atom": -0.134, "energy_above_hull_meV_per_atom": 23, "cohesive_energy_eV_per_atom": 4.63, "band_gap_eV": 0.0, "states_at_fermi_level_per_eV_per_atom": 1.13, "unenhanced_sommerfeld_coefficient_mJ_per_K2_per_mol_of_atoms": 2.66, "density_g_per_cm3": 8.67, "volume_Å3_per_atom": 10.81, "magnetic_order": "ferromagnetic", "kind_of_order_is_decided_in_this_method": true, "net_moment_μB_per_formula_unit": 12.37, "dimensions_of_bonding": 3, "is_polar": false, "nearest_neighbours_Å": {"Ni–Ni": 2.45, "Mn–Ni": 2.48, "Ni–Al": 2.48}, "neighbours": {"Mn": "12 Ni (4 at 2.48 and 8 at 2.51 Å) [cuboctahedron]", "Ni1, Ni2 and Ni3": "12 Ni at 2.45 to 2.48 Å [cuboctahedron]", "Ni4": "2 Mn at 2.48 Å, 2 Al at 2.48 Å and 8 Ni at 2.51 Å [cuboctahedron]", "Ni5": "10 Ni at 2.45 to 2.51 Å, 1 Al at 2.51 Å and 1 Mn at 2.51 Å [cuboctahedron]", "Al": "12 Ni (4 at 2.48 and 8 at 2.51 Å) [cuboctahedron]"}, "shortest_distances_of_other_pairs_Å": {"Mn–Al": 3.51}, "lowest_mixture_of_other_formulas": [{"formula": "Ni", "share_of_atoms": 0.5}, {"formula": "Ni3Al", "space_group": "Pm-3m", "share_of_atoms": 0.25, "formation_energy_eV_per_atom": -0.424, "structure_is_from": "the Materials Project"}, {"formula": "MnNi3", "space_group": "Pm-3m", "share_of_atoms": 0.25, "formation_energy_eV_per_atom": -0.203, "structure_is_from": "the Materials Project"}], "energy_above_that_mixture_meV_per_atom": 23}, "structure": {"cell": {"a": 4.96, "c": 7.032}, "sites": [["Mn", "1a", 0, 0, 0], ["Ni", "1b", 0, 0, 0.5], ["Ni", "1d", 0.5, 0.5, 0.5], ["Ni", "2e", 0, 0.5, 0.5], ["Ni", "2f", 0, 0.5, 0], ["Ni", "8r", 0.2506, 0.2506, 0.2555], ["Al", "1c", 0.5, 0.5, 0]], "relaxed_in": "r²SCAN", "before_relaxation": {"source": "a calculated one from the Alexandria database", "space_group": "P4/mmm", "cell": {"a": 5.016, "c": 7.069}, "sites": [["Mn", "1a", 0, 0, 0], ["Ni", "1b", 0, 0, 0.5], ["Ni", "1d", 0.5, 0.5, 0.5], ["Ni", "2e", 0, 0.5, 0.5], ["Ni", "2f", 0, 0.5, 0], ["Ni", "8r", 0.25, 0.25, 0.2539], ["Al", "1c", 0.5, 0.5, 0]]}}, "notes_on_the_results": {"notes": ["The relaxed crystal is itself among the listed phases, one from Alexandria."]}, "run_times": {"relaxation_and_ground_state": ["The learned potential PET-OMat, first guess at the structure, which DFT may not use (16 atoms): 10 s on 4 vCPUs (Intel Xeon).", "r²SCAN single point, 3 runs (16 atoms, spin-polarised): from 18 s (64 k-points) to 30 s (256 k-points, light settings) on 4 vCPUs (AMD EPYC), summing to 77 s.", "r²SCAN single point, 3 runs (spin-polarised): from 32 s (16 atoms, 1,210 k-points) to 68 s (32 atoms, 432 k-points) on 16 vCPUs (AMD EPYC), summing to 2.7 min.", "r²SCAN relaxation, 3 runs (spin-polarised): from 13 s (16 atoms, 216 k-points, 5 steps) to 1.8 min (32 atoms, 432 k-points, 4 steps) on 16 vCPUs (AMD EPYC), summing to 3.6 min.", "r²SCAN single point, 5 runs (spin-polarised, light settings): from 36 s (32 atoms, 128 k-points) to 2.6 min (64 atoms, 64 k-points) on 16 vCPUs (AMD EPYC), summing to 6.0 min.", "r²SCAN single point with band energies (16 atoms, 1,210 k-points, bands at 144 k-points, spin-polarised): 47 s on 16 vCPUs (AMD EPYC).", "Together these used 3.6 vCPU-hours."]}}